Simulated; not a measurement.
{"formula": "GaN", "space_group": "P6_3mc", "property": "the band gap in LAK, TASK, mTASK or HLE17, semilocal stand-ins for a hybrid", "method": {"name": "a meta-GGA made for gaps, starting from the crystal as relaxed in r²SCAN", "program": "VASP 6.6.1", "settings": {"functional": "mTASK"}, "run_in": "mTASK", "in_general": "Each meta-GGA is self-consistent on the ground state's structure and magnetic order, without spin–orbit coupling. In our tests against measured gaps, mean errors for s–p semiconductors and wide-gap insulators were: TASK +0.1 and −0.5 eV, mTASK +0.4 and +0.5, LAK −0.2 and −2.4, HLE17 −0.3 and −1.7, and r²SCAN −0.6 and −2.5. All were low for oxides with empty d shells, and TASK averaged −0.7 in oxides and fluorides. VASP gives the levels, and our own scripts find the band edges. Any check in GPAW calls Libxc through a wrapper of our own for LAK and HLE17, and makes some of its PAW files afresh."}, "values": {"band_gap_in_mTASK_in_eV": 2.85, "excess_of_the_least_direct_gap_over_the_band_gap_in_mTASK_in_eV": 0}, "structure": {"cell": {"a": 3.183, "c": 5.183}, "sites": [["Ga", "2b", "1/3", "2/3", 0], ["N", "2b", "1/3", "2/3", 0.3769]], "relaxed_in": "r²SCAN", "starting_structure": "a calculated one from the Materials Project"}, "notes_on_the_results": {"notes": ["Band gap in mTASK, by VASP, on the structure that r²SCAN gave: 2.85 eV, direct, at Γ.", "Band gap in r²SCAN itself, by our DFT code in the ground state: 2.35 eV, direct, at Γ."]}, "run_times": {"this_calculation": ["VASP, mTASK ground state and band-edge search (4 atoms, 245 k-points): 51 s on 16 vCPUs (Intel Xeon)."]}}